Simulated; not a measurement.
{"film": "amorphous In–Ga–Zn oxide (In:Ga:Zn = 1:3:2)", "defect": "an oxygen vacancy", "method": "Plane-wave PAW DFT in VASP 6.6.1, with the potentials In_d, Ga_d_GW, Zn, O and H, at 450 eV, in a periodic amorphous cell of about 72 metal atoms, made self-consistent at the one k-point (¼, ¼, ¼). Each run begins with a rough one in PBEsol, which in a charged cell gives a BRMIX warning, as it starts from neutral atoms. Every run is a single point at a structure that r²SCAN relaxed in our DFT code, in a cell that a learned potential had quenched. A defect's structure is a minimum from a search about one site. It needn't be the lowest there, nor its charge the stable one. The cell has one defect for about 100 O, and a uniform background cancels any charge. Its O are matched to the perfect film's by the least movement, which also names any vacant site, and a distance from the defect is from the nearest of that site and its H. r²SCAN and LAK are meta-GGAs, and HSE06 is a screened hybrid. A hyperfine coupling, as ESR or ENDOR sees it, is between the cell's one unpaired electron and a nucleus, with the atoms at rest, scalar relativity and no spin–orbit coupling. It has an isotropic (Fermi contact) part and a dipolar one, and its principal values include both. The core's polarisation is included for O, and left out for the metals. The nuclear g-factors are 5.586 for ¹H, −0.758 for ¹⁷O, 1.231 for ¹¹⁵In, 1.344 for ⁶⁹Ga and 0.350 for ⁶⁷Zn, from PySCF's table. An atom's spin is that within its own sphere, so the atoms' spins add up to less than one, and H's small sphere holds only about 37% of a neutral H atom's. The spread is the share of the atoms over which the spin lies, by the participation ratio of their spins' sizes. The pattern's standard deviation is that in field of all the ESR lines together, resolved splittings included, from the couplings of all the cell's In, Ga and H, taken as those isotopes, over all directions, at a g of 2 and in a much greater field. It isn't one line's width, and where one nucleus gives most of it, ESR may see separate lines. In, Ga and Zn count as bonded to O within 2.65, 2.35 and 2.5 Å, and to H within 2.45, 2.2 and 2.25, and H to O within 1.3.", "film's_making": "The film is modelled by 8 cubic, periodic and stoichiometric cells of 168 atoms, with no surface and no hydrogen of their own. A learned potential cooled each from a melt, at 10 K/ps from 1,900 to 700 K, at no pressure. r²SCAN relaxed the cells to zero pressure, though a cube keeps a shear stress of about 1 GPa, and aged them: it put a vacancy (neutral, and +2) or a proton at each O, or a hydride beside each metal atom, relaxed, undid that and relaxed again, and kept any form that was over 0.04 eV lower with no O–O or metal–metal bond. A wider search can still find lower ones. A sputtered or ALD film isn't made so, and its structure may differ.", "known_errors": "Such a form is almost never the stable one, and many sites have none. Of about 2,100, 99% lay over the mean of the two neighbouring charges in HSE06, and a neutral H atom by 1.7 to 3.2 eV. In eight small radicals in r²SCAN, each element's largest principal values were on average within 3% of those of PySCF with all electrons. In another, whose spin lies in a p orbital of O, r²SCAN's isotropic part there was 50% too large, and HSE06's 4%. At a Zn with spin in its d shell, the core's term that is left out can exceed the isotropic coupling. In six defects' cells in r²SCAN, four k-points moved the largest isotropic coupling by at most 3%, though in three the gap closed, so a larger cell, which wasn't tried, might not hold the electron so. LAK's and HSE06's values are at r²SCAN's structure, and would differ at their own. No second code has repeated a film.", "lab_check": "Against the largest principal values at ten nuclei, of interstitial Zn in ZnSe, H in CaF₂, muonium in MgO and the radicals ZnH, GaO and InO, HSE06's median miss was 5%, with eight within 30%, which passes our bars of 15% and three quarters. r²SCAN's was 5%, and LAK's 6%. But the only Ga and In among them, in GaO and InO, were 46 and 68% too small in HSE06, 30 and 44% in r²SCAN, and 10 and 12% in LAK. We found no measured coupling of a vacancy, or in a film.", "series": "Hyperfine couplings: oxygen vacancies in amorphous In–Ga–Zn oxide (In:Ga:Zn = 1:3:2)", "cell": {"name": "cell 3, site 142", "atoms_with_no_defect": "In12 Ga36 Zn24 O96", "side_Å": 12.78, "film's_density_g/cm³": 5.48}, "charge": "+1", "metals_about_the_vacant_site_in_the_perfect_film": "In2GaZn", "electrons": "one more than O²⁻, OH⁻, H⁻ and H₂ need", "spin's_spread": {"r²SCAN": 0.05, "LAK": 0.048, "HSE06": 0.043}, "atom_with_the_most_spin_in_its_sphere": {"r²SCAN": "In 9", "LAK": "In 9", "HSE06": "In 9"}, "nuclei,_which_are_any_H_and_the_atoms_with_the_most_spin_or_contact_density": [{"nucleus": "¹¹⁵In of atom 9", "neighbours": "O at 2.08, 2.13 and 2.13 Å; nearest metal Ga at 3.01 Å", "from_the_defect_Å": 1.65, "in_the_perfect_film": "O at 2.06, 2.07, 2.10, 2.13 and 2.55 Å; nearest metal Ga at 2.93 Å", "moved_from_there_Å": 0.41, "spin_in_s,_p_and_d": {"r²SCAN": "0.097 0.087 0.008", "LAK": "0.102 0.095 0.005", "HSE06": "0.114 0.088 0.009"}, "isotropic_coupling_MHz": {"r²SCAN": 2973, "LAK": 2971, "HSE06": 3175}, "principal_values_MHz": {"r²SCAN": [2879, 2886, 3154], "LAK": [2872, 2878, 3163], "HSE06": [3074, 3080, 3370]}}, {"nucleus": "¹⁷O of atom 127", "neighbours_(and_how_many_O_each_metal_has)": "Ga at 1.80 Å (3 O), Zn at 1.92 Å (4 O), Ga at 1.95 Å (5 O)", "from_the_defect_Å": 2.48, "in_the_perfect_film": "Ga at 1.85 Å (4 O), Ga at 1.91 Å (5 O), Zn at 1.96 Å (5 O)", "moved_from_there_Å": 0.31, "spin_in_s,_p_and_d": {"r²SCAN": "0.003 0.065 0.000", "LAK": "0.003 0.067 0.000", "HSE06": "0.003 0.062 0.000"}, "isotropic_coupling_MHz": {"r²SCAN": -20.3, "HSE06": -18.0}, "principal_values_MHz": {"r²SCAN": [-7.0, -7.4, -46.4], "LAK": [-10.7, -11.0, -48.7], "HSE06": [-5.2, -5.6, -43.2]}}, {"nucleus": "⁶⁹Ga of atom 28", "neighbours": "O at 1.80, 1.80 and 1.81 Å; nearest metal Zn at 2.99 Å", "from_the_defect_Å": 1.82, "in_the_perfect_film": "O at 1.82, 1.83, 1.85 and 1.85 Å; nearest metal Zn at 2.87 Å", "moved_from_there_Å": 0.08, "spin_in_s,_p_and_d": {"r²SCAN": "0.012 0.037 0.015", "LAK": "0.010 0.036 0.015", "HSE06": "0.012 0.039 0.016"}, "isotropic_coupling_MHz": {"r²SCAN": 202, "LAK": 178, "HSE06": 196}, "principal_values_MHz": {"r²SCAN": [169, 171, 265], "LAK": [142, 144, 247], "HSE06": [163, 164, 261]}}, {"nucleus": "¹⁷O of atom 115", "neighbours_(and_how_many_O_each_metal_has)": "Ga at 1.84 Å (4 O), In at 2.12 Å (5 O), In at 2.30 Å (5 O)", "from_the_defect_Å": 2.86, "in_the_perfect_film": "Ga at 1.82 Å (4 O), In at 2.09 Å (5 O), In at 2.23 Å (5 O)", "moved_from_there_Å": 0.13, "spin_in_s,_p_and_d": {"r²SCAN": "0.004 0.056 0.000", "LAK": "0.004 0.057 0.000", "HSE06": "0.004 0.054 0.000"}, "isotropic_coupling_MHz": {"r²SCAN": -33.9, "LAK": -37.1, "HSE06": -34.5}, "principal_values_MHz": {"r²SCAN": [-22.8, -23.0, -55.9], "LAK": [-26.3, -26.9, -58.2], "HSE06": [-23.6, -23.8, -56.3]}}, {"nucleus": "¹¹⁵In of atom 5", "neighbours": "O at 2.07, 2.07, 2.12, 2.18 and 2.21 Å; nearest metal Zn at 3.03 Å", "from_the_defect_Å": 4.06, "in_the_perfect_film": "O at 2.05, 2.07, 2.09, 2.20 and 2.25 Å; nearest metal Zn at 3.05 Å", "moved_from_there_Å": 0.04, "spin_in_s,_p_and_d": {"r²SCAN": "-0.001 -0.001 0.001", "LAK": "-0.001 -0.002 0.001", "HSE06": "-0.001 -0.001 0.001"}, "isotropic_coupling_MHz": {"r²SCAN": -24.3, "LAK": -29.7, "HSE06": -20.1}, "principal_values_MHz": {"r²SCAN": [-23.8, -24.5, -24.7], "LAK": [-29.2, -29.7, -30.1], "HSE06": [-19.7, -20.2, -20.5]}}, {"nucleus": "⁶⁷Zn of atom 48", "neighbours": "O at 1.92, 1.92, 1.96 and 2.00 Å; nearest metal Zn at 2.80 Å", "from_the_defect_Å": 2.57, "in_the_perfect_film": "O at 1.93, 1.96, 2.00, 2.05 and 2.47 Å; nearest metal Zn at 2.83 Å", "moved_from_there_Å": 0.09, "spin_in_s,_p_and_d": {"r²SCAN": "-0.002 -0.002 0.005", "LAK": "-0.003 -0.003 0.005", "HSE06": "-0.002 -0.002 0.004"}, "isotropic_coupling_MHz": {"r²SCAN": -9.7, "LAK": -10.2, "HSE06": -8.7}, "principal_values_MHz": {"r²SCAN": [-8.6, -9.8, -10.7], "LAK": [-9.0, -10.3, -11.2], "HSE06": [-7.6, -8.9, -9.5]}}], "ESR_pattern's_standard_deviation_mT": {"whole": {"r²SCAN": 305.4, "LAK": 305.3, "HSE06": 326.2}, "without_the_nucleus_that_adds_most": {"r²SCAN": 9.1, "LAK": 8.5, "HSE06": 8.7}}, "run_times": ["r²SCAN single point with spin, and hyperfine couplings, in VASP (167 atoms): 2,047 s on 16 vCPUs (Intel Xeon).", "LAK single point with spin, and hyperfine couplings, in VASP (167 atoms): 1,590 s on 16 vCPUs (AMD EPYC).", "HSE06 single point with spin, and hyperfine couplings, in VASP (167 atoms): 3,016 s on 32 vCPUs (AMD EPYC)."]}